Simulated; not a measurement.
{"formula": "RbCuPu2Se4", "space_group": "Cmcm", "property": "band gap", "method": {"name": "HSE06, without phonons or spin–orbit coupling", "program": "dft", "known_error": "We have no test on such magnets, and in our tests on four magnetic dioxides of actinides HSE06 missed the measured gap by 0.3 eV on average."}, "notes": ["Whether the gap is direct is judged in the zone of the magnetic cell, which is twice as large as the crystal's primitive cell and folds its bands.", "Spin–orbit coupling, which is left out, splits a partly filled f shell, and may change this gap markedly.", "The remaining notes are on the crystal's structure and ground state.", "A partly filled 5f shell has several states in r²SCAN, and a calculation can end in one that is up to 0.1 eV per atom above the lowest, with another gap and another ranking of the magnetic orders.", "r²SCAN puts the filled 5f levels of plutonium too high and the empty ones too low, so the real gap may be much wider than r²SCAN's.", "r²SCAN+rVV10 can choose the wrong magnetic order, or give one to a crystal that really has none."], "caution": "The crystal's structure or ground state is in some doubt; see the notes after the results.", "values": {"band_gap_eV": 1.39, "gap_type": "direct", "least_direct_gap_eV": 1.39, "band_gap_with_spin_orbit_eV": null}, "structure": {"cell": {"a": 4.168, "b": 14.552, "c": 14.318}, "sites": [["Rb", "4c", 0, 0.1088, 0.25], ["Cu", "4c", 0, 0.8389, 0.25], ["Pu", "8f", 0, 0.3671, 0.0604], ["Se", "4a", 0, 0, 0], ["Se", "4c", 0, 0.4303, 0.25], ["Se", "8f", 0, 0.2606, 0.613]], "relaxed_in": "r²SCAN+rVV10", "starting_structure": "a calculated one from the Alexandria database"}, "ground_state": {"method": "r²SCAN+rVV10", "program": "dft", "energy_above_hull_meV_per_atom": 0, "band_gap_eV": 0.46, "band_gap_with_spin_orbit_eV": 0.41, "magnetic_order": "antiferromagnetic"}, "notes_on_the_results": {"notes": ["HSE06 with spin–orbit coupling isn't set up here for magnets. The change that the coupling makes in r²SCAN+rVV10 would leave a gap of 1.34 eV, but what it does to this partly filled shell there needn't hold in HSE06.", "The remaining notes are on the crystal's structure and ground state.", "The ground state's moments on plutonium are the spins alone, without the orbital moments that spin–orbit coupling brings. The real moments on plutonium, and their order, may be quite different, or they may vanish.", "The ground state's band edges weren't searched for again with spin–orbit coupling, so its gap with that may be too wide."]}, "run_times": {"this_property": ["HSE06 single point with band energies, 2 runs (32 atoms, 6 k-points, bands at 8 k-points, spin-polarised): 34 to 56 min each on 32 vCPUs (Intel Xeon).", "PBEsol+U single point, 2 runs (32 atoms, 4 k-points, spin-polarised): 3.1 to 3.5 min each on 4 vCPUs (Intel Xeon).", "PBEsol+U search for the lowest filling of the orbitals (32 atoms, 4 k-points, spin-polarised, light settings): 5.6 min on 16 vCPUs (Intel Xeon).", "Together these used 50 vCPU-hours."]}}